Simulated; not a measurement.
{"formula": "Er2S3", "space_group": "P2_1/m", "property": "the gap in a hybrid whose share of exact exchange follows the crystal's screening", "method": {"name": "a dielectric-dependent hybrid, starting from the crystal as relaxed in r²SCAN", "program": "dft", "run_in": "DD-r²SCANH", "in_general": "DD-r²SCANH is r²SCAN with a share 1/ε∞ of exact exchange at every range. Elements beyond Ni bring spin–orbit coupling, except beside some lanthanides. Zero-point motion, narrowing wide gaps by up to 1 eV, is omitted. Allowing for both, over 39 solids (Riemelmoser et al., 2026, Nat. Commun. 17, 8323) its mean error was 0.1 eV for gaps under 4.5 eV and 0.4 above. HSE06 rivals it only below 2 eV. The DFT code gives the permittivity and the levels, and our own scripts find the band edges among them.", "caveats": ["This hybrid has no fitted number, but its authors chose r²SCAN as its base by agreement with measured band gaps, and this crystal may have been among those compared.", "Our PAW files hold the 4f electrons of Er in the core, as those of a trivalent ion, so its 4f moments and levels are left out unless a method treats that shell by name."]}, "notes": ["The DFT code calculated the crystal as relaxed in r²SCAN, with no atom moved, in the dielectric-dependent hybrid DD-r²SCANH, which here is r²SCAN with 16.6% exact exchange at every range.", "The 4f electrons of Er are held in the core, so this is the gap between the other bands, and any 4f level inside it is missed. The hybrid's stated error wasn't measured on such crystals.", "The DFT code can't include spin–orbit coupling with that core."], "values": {"band_gap_by_DD-r²SCANH_in_eV": 2.75, "excess_of_the_least_direct_gap_over_the_band_gap_by_DD-r²SCANH_in_eV": 0, "electronic_permittivity_by_r²SCAN": 6.04}, "structure": {"cell": {"a": 10.077, "b": 3.975, "c": 17.489, "beta": 98.64}, "sites": [["Er", "2e", 0.0131, 0.25, 0.1006], ["Er", "2e", 0.3112, 0.25, 0.4797], ["Er", "2e", 0.3124, 0.25, 0.7793], ["Er", "2e", 0.3758, 0.25, 0.0701], ["Er", "2e", 0.6699, 0.25, 0.7183], ["Er", "2e", 0.9515, 0.25, 0.3852], ["S", "2e", 0.1328, 0.25, 0.969], ["S", "2e", 0.1815, 0.25, 0.3187], ["S", "2e", 0.2309, 0.25, 0.6273], ["S", "2e", 0.4477, 0.25, 0.9247], ["S", "2e", 0.4928, 0.25, 0.2322], ["S", "2e", 0.5485, 0.25, 0.5759], ["S", "2e", 0.7898, 0.25, 0.8681], ["S", "2e", 0.8624, 0.25, 0.2174], ["S", "2e", 0.8844, 0.25, 0.5323]], "relaxed_in": "r²SCAN", "starting_structure": "a measured one from the Crystallography Open Database"}, "notes_on_the_results": {"notes": ["That share is the inverse of the electronic permittivity, which by perturbation theory in r²SCAN is 6.04, the mean of the principal values 5.99, 6.06 and 6.07.", "Band gap in DD-r²SCANH, without spin–orbit coupling: 2.75 eV, direct, at Γ."]}, "run_times": {"this_calculation": ["r²SCAN DFPT permittivity and Born charges with their ground state (30 atoms, 24 k-points, 288-point k-mesh for the field's response in a reduced basis): 6.6 min on 16 vCPUs (AMD EPYC).", "r²SCAN-based global hybrid single point with band energies (30 atoms, 18 k-points, bands at 3 k-points): 8.2 min on 32 vCPUs (Intel Xeon).", "Together these used 6.2 vCPU-hours."]}}